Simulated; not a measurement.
{"formula": "Rb2PrDyTe4", "space_group": "P2/m", "property": "relaxed structure and formation energy", "method": {"name": "r²SCAN+rVV10", "program": "our DFT code"}, "notes": ["A learned potential took the relaxation's first steps, and DFT finished it. No distortion of lower symmetry was looked for, except any that an order of spins or orbitals brings, so the crystal may be unstable against one.", "The values with spin–orbit coupling rest on a further run, with no atom moved. All the others leave it out. In our tests on six compounds, our DFT code and VASP differed by 0.01 eV per atom on average in the coupling's effect on the formation energy.", "The hull is built from a list of measured and predicted phases of these elements, in the same method. Most of those were relaxed by a learned potential and then loosely by DFT, which in a few left the potential's cell as it was.", "A label such as Rb1 counts that element's sites, in the structure's order.", "The formation energy is relative to bcc Rb, double hcp Pr, hcp Dy (taken without spin, though weak 5d moments would lower that metal by about 20 meV per atom in r²SCAN with 4f frozen) and trigonal Te.", "Our list of phases has no other structure of this formula, so none was compared.", "Pr and Dy are calculated as trivalent, with their 4f electrons held in the core, so those moments and levels are left out. Their PAW files are pslibrary's, regenerated with an added f projector that was set by agreement with VASP.", "Holding 4f in the core leaves false steps in formation energy from one lanthanide to the next. The energy above the hull mostly cancels these steps. A frozen 4f shell overstates the lanthanides' contraction. In our r²SCAN tests against measured cells, insulators' volumes were typically 2% too large with Pr or Nd and 1 to 2% too small with Dy to Tm, against 0.5% too large with Y, La or Lu.", "The gap in r²SCAN+rVV10 is typically 20 to 30% too narrow, by our tests.", "With spin–orbit coupling a gap in r²SCAN+rVV10 is usually too narrow, so it needn't be nearer the real one than the gap without.", "Its values with spin–orbit coupling are our DFT code's without it, plus the changes that VASP finds in r²SCAN, since our DFT code can't add it with our PAW files that hold 4f electrons in the core."], "structure": {"cell": {"a": 7.901, "b": 4.557, "c": 8.846, "beta": 107.29}, "sites": [["Rb", "1a", 0, 0, 0], ["Rb", "1e", 0.5, 0.5, 0], ["Pr", "1f", 0, 0.5, 0.5], ["Dy", "1g", 0.5, 0, 0.5], ["Te", "2m", 0.2446, 0, 0.7076], ["Te", "2n", 0.274, 0.5, 0.2967]], "relaxed_in": "r²SCAN+rVV10", "before_relaxation": {"source": "a calculated one from the Alexandria database", "space_group": "P2/m", "cell": {"a": 7.977, "b": 4.604, "c": 8.969, "beta": 107.21}, "sites": [["Rb", "1a", 0, 0, 0], ["Rb", "1e", 0.5, 0.5, 0], ["Pr", "1f", 0, 0.5, 0.5], ["Dy", "1g", 0.5, 0, 0.5], ["Te", "2m", 0.2431, 0, 0.7046], ["Te", "2n", 0.2746, 0.5, 0.2994]]}}, "values": {"formation_energy_eV_per_atom": -1.656, "energy_above_hull_meV_per_atom": 5, "band_gap_eV": 1.53, "gap_is_direct": true, "least_direct_gap_eV": 1.53, "density_g_per_cm3": 5.38, "volume_Å3_per_atom": 38.02, "magnetic_order_without_4f_moments": "none", "formation_energy_with_spin_orbit_eV_per_atom": -1.643, "band_gap_with_spin_orbit_eV": 1.23, "least_direct_gap_with_spin_orbit_eV": 1.23, "dimensions_of_bonding": 3, "is_polar": false, "nearest_neighbours_Å": {"Dy–Te": 3.11, "Pr–Te": 3.19, "Rb–Te": 3.58}, "neighbours": {"Rb1": "6 Te at 3.66 Å [RbTe₆ octahedron, angles 77 to 103°]", "Rb2": "6 Te (4 at 3.58 and 2 at 3.59 Å) [RbTe₆ octahedron, angles 77 to 103°]", "Pr": "6 Te (4 at 3.19 and 2 at 3.20 Å) [PrTe₆ octahedron, angles 86 to 94°]", "Dy": "6 Te (2 at 3.11 and 4 at 3.12 Å) [DyTe₆ octahedron, angles 86 to 94°]", "Te1": "1 Dy at 3.11 Å, 2 Pr at 3.19 Å and 3 Rb (2 at 3.58 and 1 at 3.66 Å)", "Te2": "2 Dy at 3.12 Å, 1 Pr at 3.20 Å and 3 Rb (1 at 3.59 and 2 at 3.66 Å)"}, "lowest_mixture_of_other_formulas": [{"formula": "RbDyTe2", "space_group": "R-3m", "share_of_atoms": 0.5, "formation_energy_eV_per_atom": -1.65, "structure_is_by_analogy": true}, {"formula": "RbPrTe2", "space_group": "R-3m", "share_of_atoms": 0.5, "formation_energy_eV_per_atom": -1.672, "structure_is_by_analogy": true}], "energy_above_that_mixture_meV_per_atom": 5}, "notes_on_the_results": {"notes": ["Through its 6 Te, Pr shares edges with 2 Pr and 4 Dy. Through its 6 Te, Dy shares edges with 4 Pr and 2 Dy. That count leaves out Rb.", "No moments survive from a start with parallel spins.", "The band gap is direct, at Γ. The conduction bands are as low at the zone-boundary point k = (0.5, 0.5, −0.5), to within 0.01 eV. Here k is in the reciprocal axes of the conventional cell.", "In VASP's r²SCAN, the gap with spin–orbit coupling is 1.27 eV, against 1.57 eV without it. Its band edges weren't searched for again with spin–orbit coupling, so its gap with that may be too wide."], "on_the_method": {"known_error": "On compounds with a large volume per atom in our tests, it missed measured formation enthalpies by 0.06 eV per atom and volumes by 1.7% on average. Its competing phases and elements may have used any of our builds. Put on one zero, their energies agreed within 0.13 meV per atom in nine of ten, but about one magnetic run in fifty ended in another state."}}, "run_times": {"relaxation_and_ground_state": ["The learned potential PET-OMat, first guess at the structure, which DFT may not use (8 atoms): 8 s on 4 vCPUs (AMD EPYC).", "Our DFT code, r²SCAN+rVV10 single point (8 atoms, 32 k-points, spin-polarised): 36 s on 4 vCPUs (Intel Xeon).", "Our DFT code, r²SCAN+rVV10 relaxation (8 atoms, 32 k-points, 6 steps): 39 s on 4 vCPUs (Intel Xeon).", "Our DFT code, r²SCAN+rVV10 relaxation (8 atoms, 140 k-points, 3 steps): 15 s on 16 vCPUs (Intel Xeon).", "Our DFT code, r²SCAN+rVV10 single point with band energies (8 atoms, 32 k-points, bands at 88 k-points): 14 s on 16 vCPUs (Intel Xeon).", "Our DFT code, r²SCAN+rVV10 single point with band energies (8 atoms, 32 k-points, bands at 19 k-points): 19 s on 4 vCPUs (Intel Xeon)."]}}